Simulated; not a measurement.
{"formula": "AgAlTe2", "space_group": "I-42d", "property": "self-trapping of a carrier as a small polaron", "of": {"carrier": "electron"}, "method": {"name": "r²SCAN+rVV10 supercell at one k-point, searched from several distortions in PBEsol, with the carrier's self-interaction avoided by taking its energy from an orbital of the distorted, neutral cell and its forces from a run with a twentieth of it", "program": "VASP 6.6.1, with our DFT code for the permittivities", "known_error": "In 34 cases in oxides and halides, of which only three were free holes, it agreed with measurement on whether a carrier traps itself."}, "notes": ["A starting distortion around a single atom was calculated for Al and Ag, and for no other element.", "The values leave out spin–orbit coupling.", "The remaining notes are on the crystal's structure and ground state.", "r²SCAN+rVV10 puts Cu's and Ag's filled d levels too high, so such a compound's gap is typically 0.6 to 1.1 eV too narrow, and can close.", "With spin–orbit coupling a gap in r²SCAN+rVV10 is usually too narrow, so it needn't be nearer the real one than the gap without."], "structure": {"cell": {"a": 6.344, "c": 12.019}, "sites": [["Ag", "4a", 0, 0, 0], ["Al", "4b", 0, 0, 0.5], ["Te", "8d", 0.2706, 0.25, 0.125]], "relaxed_in": "r²SCAN+rVV10", "starting_structure": "a measured one from the Crystallography Open Database"}, "values": {"trapping_energy_eV": 0.0}, "ground_state": {"method": "r²SCAN+rVV10", "program": "our DFT code", "energy_above_hull_meV_per_atom": 0, "magnetic_order": "none"}, "notes_on_the_results": {"notes": ["The supercell has 48 atoms, and its images lie 11.7 Å apart. In that cell, at one mean-value k-point, away from Γ, VASP relaxed two starting distortions with PBEsol, in which none bound the electron, and then the likeliest of them with r²SCAN+rVV10. In r²SCAN+rVV10, at that k-point, the undistorted cell's lowest empty orbital is 55% on Te, 27% on Al and 18% on Ag, counting only what lies within spheres about the atoms, which would miss much of it if it is s-like.", "No self-trapped electron was found. From the likeliest starting structure it spread too far to count as localised in both functionals, even when the forces that it exerts on the atoms were artificially increased. So the trapping energy is given as 0. A large polaron, wider than the cell, isn't ruled out."]}, "run_times": {"this_property": ["Our DFT code, r²SCAN single point, 2 runs (8 atoms): 4 s (36 k-points) and 7 s (147 k-points) on 4 vCPUs (AMD EPYC).", "Our DFT code, r²SCAN single point with band energies, 2 runs (8 atoms, 36 k-points): 6 s (bands at 3 k-points) and 15 s (bands at 49 k-points) on 4 vCPUs (AMD EPYC).", "Our DFT code, r²SCAN DFPT Γ-point phonons, permittivity and Born charges with their ground state (8 atoms, 75 k-points, 6×6×6 k-mesh for the density and further k-points of its own for the field's response): 60 s on 16 vCPUs (AMD EPYC).", "pydefect, finite-size charge corrections, 2 runs: 2 s each on 4 vCPUs (Intel Xeon)."]}}